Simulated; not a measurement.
{"film": "amorphous Ga–Zn oxide (Ga:Zn = 1:2)", "defect": "two H in an oxygen vacancy", "method": "Plane-wave PAW DFT in VASP 6.6.1, with the potentials In_d, Ga_d_GW, Zn, O and H, at 450 eV, in a periodic amorphous cell of about 72 metal atoms, made self-consistent at the one k-point (¼, ¼, ¼). Each run begins with a rough one in PBEsol, which in a charged cell gives a BRMIX warning, as it starts from neutral atoms. Every run is a single point at a structure that r²SCAN relaxed in our DFT code, in a cell that a learned potential had quenched. A defect's structure is a minimum from a search about one site. It needn't be the lowest there, nor its charge the stable one. The cell has one defect for about 100 O, and a uniform background cancels any charge. Its O are matched to the perfect film's by the least movement, which also names any vacant site, and a distance from the defect is from the nearest of that site and its H. r²SCAN and LAK are meta-GGAs, and HSE06 is a screened hybrid. A shift is a core electron's binding energy, as XPS sees it, less its element's mean in the perfect cell. An initial-state shift has no hole, and is that of the depth of r²SCAN's 1s level, for the metals too. A shift with the hole comes from the cost in total energy of taking an electron from one atom's O 1s, In 3d, Ga 2p or Zn 2p shell and out of the cell, while the valence electrons relax, without spin, and the atoms and the other core electrons are held. That cost less the 1s level's depth is set against its mean over eight O, or two atoms of that metal, drawn at random from the perfect cell, and the difference is added to the initial-state shift. A defect's cell is aligned with the perfect one on the levels of the half of the atoms that lie furthest from the defect. The atoms described are any hydroxyl's O, the nearest metal to any H on metal and, where electrons are trapped, the nearby metal or pair of metals whose spheres gain most s electrons in r²SCAN. Beside an H, those must also match the metals that hold the electrons in our DFT code. If that leaves no O or no metal, the most changed one is added, which is that within 4 Å whose 1s level the defect moves most, up or down. In, Ga and Zn count as bonded to O within 2.65, 2.35 and 2.5 Å, and to H within 2.45, 2.2 and 2.25, and H to O within 1.3.", "film's_making": "The film is modelled by 7 cubic, periodic and stoichiometric cells of 156 atoms, with no surface and no hydrogen of their own. A learned potential cooled each from a melt, at 30 K/ps from 1,900 to 700 K, at no pressure. Most compositions were cooled more slowly, but those like this one then tend to crystallise. 1 more of this film's cells was dropped for beginning to crystallise. r²SCAN relaxed the cells to zero pressure, though a cube keeps a shear stress of about 1 GPa, and aged them: it put a vacancy (neutral, and +2) or a proton at each O, or a hydride beside each metal atom, relaxed, undid that and relaxed again, and kept any form that was over 0.04 eV lower with no O–O or metal–metal bond. A wider search can still find lower ones. A sputtered or ALD film isn't made so, and its structure may differ.", "known_errors": "An initial-state shift can have the wrong sign beside a defect: in our first 450 or so defects, r²SCAN's hole added 0.4 to 1.0 eV at a hydroxyl, and took 0.3 to 1.0 eV from a metal with trapped electrons, 0.2 ± 0.1 from a hydride's metal and 0.1 ± 0.2 from an O beside a vacancy. Beside a charged defect that was alone, with no free carriers, the shifts would be roughly 0.2 eV higher for each positive charge and lower for each negative one, which can be 100% of them, and that isn't added. The few drawn atoms leave the zero of the shifts with a hole unsure by about 0.04 eV, or 8% of a shift of 0.5 eV. In five defects' cells, a cutoff of 600 eV or four k-points moved r²SCAN's shifts by at most 0.01 eV, or 2% of their mean size. Between gases, such shifts were within about 5% of those of PySCF with all electrons, though each metal had only two or three gases. No larger cell was tried, and no second code has repeated a film.", "lab_check": "Against hydroxyls' measured O 1s shifts in eight crystalline hydroxides and oxyhydroxides, r²SCAN's were 14% (0.16 eV) off on average, mostly too small, which passes our bar of 25%. LAK's and HSE06's were 12% off. In amorphous InGaZnO₄, ZnGa₂O₄ and ZnAl₂O₄, seven separations of O 1s from a metal's line, less the same in that metal's own oxide, were 92% (0.23 eV) off in r²SCAN, which misses that bar, though the sources themselves scatter by 0.1 to 0.3 eV. The shifts of metal–metal bonds in GaSe and InSe had the right sign and were 33% too small, but are too few for a test. No shift at a vacancy or a hydride was checked.", "series": "XPS shifts: pairs of H in oxygen vacancies in amorphous Ga–Zn oxide (Ga:Zn = 1:2)", "cell": {"name": "cell 5, site 116", "atoms_with_no_defect": "Ga24 Zn48 O84", "side_Å": 12.67, "film's_density_g/cm³": 5.14}, "charge": "+2", "hydrogen_is": "one H on metal and a hydroxyl", "metals_about_the_vacant_site_in_the_perfect_film": "Ga2Zn", "atoms_within_4_Å_of_the_defect_or_described_below,_by_their_numbers_in_this_cell,_xyz_in_Å": "the vacant site: 0.47 0.23 -0.13; H 155: 0.00 0.00 0.00; H 156: 1.58 -2.29 1.57; O 116: 1.39 -3.23 1.29; O 76: 1.57 -0.77 1.97; Ga 13: -0.17 -0.09 1.58; Ga 1: 0.13 0.98 -1.86; O 148: 0.65 2.50 -0.64; Zn 52: -0.53 -3.08 0.82; O 142: 0.89 -0.72 -2.36; Ga 21: 2.62 -4.04 0.19; O 132: -1.66 0.54 -1.82; Zn 47: 1.97 -0.91 3.77; Zn 46: 3.15 -0.10 1.15; O 96: -1.05 -1.76 2.13; O 139: 0.41 1.79 2.26; Zn 35: -2.25 -1.30 -1.28; Ga 20: 1.46 2.69 1.05; O 130: -1.82 0.67 2.17; O 84: -1.21 -2.86 -1.03; Zn 48: 2.73 -1.20 -2.13; O 87: -3.21 -0.98 0.34; O 94: 4.40 -3.54 0.21; O 114: 3.10 1.83 1.31; O 151: 3.79 -0.73 -0.59; O 144: 1.67 -4.05 -1.41; O 82: 4.77 -0.99 1.99; O 134: 0.49 -1.76 4.87; Zn 33: 0.31 -2.82 -2.16; O 122: 2.95 1.54 -2.41; Zn 43: -1.12 -2.54 3.96; Zn 62: -1.47 2.63 2.03; Ga 15: 5.05 -1.84 0.32; Ga 18: -2.88 -0.89 2.23; O 103: 0.30 1.74 -3.59; Zn 36: 4.73 -2.17 3.69; O 112: 3.34 -1.66 4.97; O 109: 2.99 -5.80 0.65; Ga 3: -0.48 4.06 -0.70; O 118: -1.44 -4.78 0.79", "atoms": [{"line": "O 1s of atom 116", "is": "a hydroxyl's O", "neighbours_(and_how_many_O_each_metal_has)": "Ga at 1.83 Å (4 O), Zn at 1.98 Å (4 O); H at 1.002 Å", "from_the_defect_Å": 1.0, "in_the_perfect_film": "Ga at 1.82 Å (4 O), Zn at 1.95 Å (4 O), Zn at 1.96 Å (4 O)", "moved_from_there_Å": 0.46, "initial-state_shift_in_r²SCAN_eV": 0.49, "of_which_the_change_from_the_perfect_film_eV": 0.41, "shift_with_the_hole_eV": {"r²SCAN": 1.14, "LAK": 1.27, "HSE06": 1.17}}, {"line": "Ga 2p of atom 13", "is": "the nearest metal to an H on metal", "neighbours": "O at 1.90, 1.91, 1.97 and 2.08 Å; H at 1.59 Å; nearest metal Ga at 2.90 Å", "from_the_defect_Å": 1.59, "in_the_perfect_film": "O at 1.84, 1.88, 1.90, 2.00 and 2.14 Å; nearest metal Zn at 2.73 Å", "moved_from_there_Å": 0.33, "initial-state_shift_in_r²SCAN_eV": 0.3, "of_which_the_change_from_the_perfect_film_eV": 0.1, "shift_with_the_hole_eV": {"r²SCAN": 0.08, "LAK": 0.14, "HSE06": 0.09}}], "other_atoms_within_4_Å": {"columns": "the atom (and its neighbours), its distance from the defect in Å, its initial-state shift in r²SCAN, and the change in that from the perfect film, in eV", "rows": ["O 76 (GaZn2, was GaZn3) 1.57 0.35 0.45", "Ga 1 (4 O and 1 H, was 4 O) 1.92 0.79 0.31", "O 148 (Ga3) 2.34 0.98 0.81", "Zn 52 (4 O) 2.37 -0.23 -0.11", "O 142 (GaZn3) 2.46 0.62 0.17", "Ga 21 (4 O) 2.46 0.34 0.23", "O 132 (Ga2Zn) 2.52 -0.06 0.01", "Zn 47 (4 O) 2.62 0.54 0.51", "Zn 46 (4 O) 2.72 0.37 0.01", "O 96 (Ga2Zn2) 2.74 -0.04 0.05", "O 139 (Ga2Zn2) 2.85 0.59 0.52", "Zn 35 (4 O) 2.89 -0.27 -0.14", "Ga 20 (4 O) 2.90 0.86 0.51", "O 130 (Ga2Zn2) 2.91 -0.21 -0.05", "O 84 (GaZn3) 3.27 0.04 -0.21", "Zn 48 (3 O, was 4 O) 3.34 0.70 0.26", "O 87 (GaZn3) 3.37 -0.73 -0.04", "O 94 (Ga2Zn) 3.37 0.34 0.22", "O 114 (Ga2Zn2) 3.40 1.18 0.36", "O 151 (GaZn3) 3.46 0.69 0.03", "O 144 (GaZn3) 3.46 0.34 0.04", "O 82 (GaZn3) 3.47 0.40 0.11", "O 134 (Zn4) 3.51 0.53 0.51", "Zn 33 (4 O) 3.56 0.18 0.17", "O 122 (GaZn2) 3.60 0.12 0.16", "Zn 43 (4 O) 3.61 0.17 0.05", "Zn 62 (4 O) 3.63 0.10 0.12", "Ga 15 (4 O) 3.72 0.36 0.13", "Ga 18 (6 O) 3.75 -0.10 -0.06", "O 103 (GaZn3) 3.78 0.19 -0.24", "Zn 36 (4 O) 3.79 -0.10 0.09", "O 112 (GaZn3) 3.88 0.50 0.31", "O 109 (Ga2Zn2) 3.90 0.51 0.12", "Ga 3 (4 O) 3.99 0.01 0.23", "O 118 (Ga2Zn) 3.99 -0.26 -0.14"]}, "initial-state_shifts_in_r²SCAN_of_the_cell's_82_O_other_than_a_hydroxyl's": {"mean_change_from_the_perfect_film_of_the_20_within_4_Å_eV": 0.16, "greatest_eV": {"here": 1.18, "at_the_same_sites_in_the_perfect_film": 0.82}, "number_over_+0.8_eV": {"here": 3, "at_the_same_sites_in_the_perfect_film": 1}}, "rough_addition_to_the_shifts_beside_the_defect_if_it_were_alone,_with_no_background_or_free_carriers,_as_a_point_charge_in_the_film's_calculated_static_permittivity_eV": 0.51, "mean_seconds_for_one_hole_on_16_vCPUs,_with_the_last_two_starting_from_r²SCAN's_orbitals": {"the start in PBEsol": 274, "r²SCAN": 322, "LAK": 324, "HSE06": 2493}, "run_times": ["r²SCAN ground state, with core levels and field gradients, in VASP, 2 runs (156 to 157 atoms): 484 to 606 s each on 16 vCPUs (AMD EPYC, Intel Xeon).", "single points with a core hole in r²SCAN, then LAK, then HSE06, in VASP, 2 runs (157 atoms): 3,379 to 3,450 s each on 16 vCPUs (AMD EPYC, Intel Xeon).", "LAK ground state, with core levels and field gradients, in VASP (157 atoms): 743 s on 16 vCPUs (AMD EPYC).", "HSE06 ground state, with core levels and field gradients, in VASP (157 atoms): 3,354 s on 16 vCPUs (AMD EPYC)."]}